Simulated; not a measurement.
{"formula": "ThTe3", "space_group": "P2_1/m", "property": "band gap under pressure", "method": {"name": "r²SCAN+rVV10, from cells of slightly less and more volume with the shape and atoms relaxed, at 0 K", "program": "dft", "known_error": "In our tests of r²SCAN on nine mostly stiff crystals without moments, the gap's dE/d ln V was on average 1.0 eV from the measured one and its dE/dP 7 meV per GPa, though a soft crystal's error per GPa can be many times that."}, "notes": ["Its molecules, chains or layers are only weakly bound to one another, so the modulus, and any slope per GPa, is rough.", "The slopes leave out spin–orbit coupling, which can change them.", "The remaining notes are on the crystal's structure and ground state.", "Without spin–orbit coupling, a narrow gap in r²SCAN+rVV10 of a compound of Sb, Te, Hg or Tl can be too wide as well as too narrow.", "With spin–orbit coupling a gap in r²SCAN+rVV10 is usually too narrow, so it needn't be nearer the real one than the gap without."], "structure": {"cell": {"a": 6.216, "b": 4.414, "c": 10.506, "beta": 97.71}, "sites": [["Th", "2e", 0.2148, 0.25, 0.341], ["Te", "2e", 0.0549, 0.25, 0.8314], ["Te", "2e", 0.6137, 0.25, 0.8437], ["Te", "2e", 0.7351, 0.25, 0.4367]], "relaxed_in": "r²SCAN+rVV10", "starting_structure": "a calculated one from the Materials Project"}, "values": {"gap_slope_with_pressure_meV_per_GPa": -194, "gap_slope_with_log_volume_eV": 4.96, "least_direct_gap_slope_with_log_volume_eV": 4.89, "hydrostatic_bulk_modulus_GPa": 25.6}, "ground_state": {"method": "r²SCAN+rVV10", "program": "dft", "energy_above_hull_meV_per_atom": 0, "band_gap_eV": 0.67, "band_gap_with_spin_orbit_eV": 0.5, "magnetic_order": "none"}, "notes_on_the_results": {"notes": ["With 2% less and more volume (steps of 0.02 in ln V), and the shape and atoms relaxed, the pressure changes by +0.56 and −0.46 GPa, which is a bulk modulus of 25.6 GPa. Each 1% of volume changes a by 0.27%, b by 0.17% and c by 0.56%, and the angles too.", "The r²SCAN+rVV10 gap changes by −99 meV when squeezed and by +100 meV when stretched, so dE/d ln V is 4.96 eV and dE/dP is −194.1 meV per GPa.", "The least direct gap changes by −94 meV when squeezed and by +101 meV when stretched, so its dE/d ln V is 4.89 eV and its dE/dP is −191.4 meV per GPa."]}, "run_times": {"this_property": ["r²SCAN+rVV10 relaxation in a fixed cell, 7 runs (8 atoms, 144 k-points): from 9 s (1 step) to 22 s (5 steps) on 16 vCPUs (AMD EPYC), summing to 2.1 min.", "r²SCAN+rVV10 single point with band energies, 3 runs (8 atoms, 80 k-points, bands at 49 k-points): 8 to 11 s each on 16 vCPUs (AMD EPYC), summing to 28 s.", "Together these used 41 vCPU-minutes."]}}